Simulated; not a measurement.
{"material": "amorphous Ni₅₇Zn₄₃", "family": "amorphous metals", "design": {"base": "Ni", "second": "Zn", "second_percent": 43, "third": null, "third_percent": 0, "fourth": null, "fourth_percent": 0}, "nominal_atomic_percent": {"Ni": 57.0, "Zn": 43.0}, "method": "One cell of this glass, which learned potentials quenched from the melt and DFT then relaxed. One cell's values scatter about the glass's. So fast a quench leaves more disorder than a real glass has, and the composition may really crystallise or unmix. VASP then calculated the cells in r²SCAN at one k-point, without spin. A cell counts as relaxed if no force is over 0.15 eV/Å. For the moduli, our DFT code relaxed the atoms of this cell further, to a tolerance of 0.01 eV/Å, in r²SCAN at one k-point, at VASP's volume and with spin treated as in VASP. No atom moved by more than 0.07 Å. Our DFT code then relaxed the atoms again under each of six strains, at ±1%. A cell gives no moduli if an atom then moves by over 0.15 Å. One k-point is coarse for a metal, so a finer mesh could move the moduli either way. The moduli are Voigt's averages, an upper bound. Neighbours are counted within the mean of their solid-angle shells, and their means are over the atoms. The mean bond length averages each kind of bond's median. The formation energy is from the elements' crystals and molecules, whose runs had their own cutoff and k-meshes, with no correction.", "check_against_measurements": {"summary": "Against measurements on amorphous metals, this method's mean error, and its root-mean-square error in a change, were: density 3% high and 9% (31 cases); Young's modulus 9% low and 17% (58 cases, and 2 with no value). Over amorphous materials of all sorts, they were 1% high and 2% for 50 bond lengths, and 1% high and 13% for 53 coordination numbers. No formation energy or thermal conductivity was compared. Magnetisations were compared almost only for alloys rich in Fe, Co and Ni. The spins start parallel, so a dilute alloy can keep a moment here and really be no ferromagnet, as Co₄₅Y₅₅ did, with 0.12 T. Moduli for which DFT relaxed the atoms under strain, as here, weren't compared with measurements. In those that were, a learned potential proposed how the atoms shift, which relaxes them less fully, and so gives stiffer values. So this record's method is probably further below measured moduli, on average, than that comparison shows.", "properties": {"density": {"bar": "missed, with an error in a change of 9%, against a bar of 5.5% and 80% for predicting no change", "least_change_taken_as_resolved": "10%"}, "Young's modulus": {"bar": "unchecked", "least_change_taken_as_resolved": "22%"}}}, "atoms_in_the_cell": {"Ni": 57, "Zn": 43}, "density_g_per_cm3": 8.59, "youngs_modulus_gpa": 108.849, "mean_coordination": 12.06, "mean_bond_length_angstrom": 2.532, "formation_energy_ev_per_atom": -0.056, "bulk_modulus_gpa": 149.797, "shear_modulus_gpa": 39.47, "failures": [], "structure_from_the_learned_potential": {"cubic_cell_side_angstrom": 10.628, "positions_angstrom": {"Ni": [[7.815, 9.612, 4.719], [7.967, 3.498, 3.853], [2.539, 2.021, 7.238], [1.188, 6.154, 7.248], [6.538, 7.14, 1.7], [7.407, 6.544, 7.628], [4.57, 3.24, 6.225], [3.339, 8.833, 9.858], [2.215, 7.208, 4.272], [6.459, 3.598, 10.406], [0.704, 3.756, 2.552], [4.552, 2.782, 8.64], [3.146, 10.6, 3.057], [1.523, 8.255, 8.437], [6.395, 2.129, 5.078], [0.952, 4.51, 9.153], [7.479, 0.985, 3.259], [0.846, 8.409, 0.149], [1.461, 10.619, 9.887], [3.809, 8.82, 4.794], [5.283, 5.145, 7.762], [6.939, 4.36, 6.037], [1.527, 8.515, 6.094], [0.741, 1.155, 3.697], [5.438, 0.584, 1.87], [0.379, 1.483, 6.118], [9.113, 9.282, 0.799], [4.403, 2.037, 3.637], [3.295, 4.204, 2.964], [6.437, 5.965, 9.993], [0.768, 3.741, 6.762], [5.82, 8.829, 6.252], [8.943, 6.908, 0.966], [7.021, 0.277, 6.478], [8.973, 2.984, 6.833], [1.18, 9.359, 3.866], [2.314, 4.273, 0.716], [7.973, 7.444, 5.533], [9.776, 5.627, 3.034], [8.475, 7.745, 3.165], [6.172, 8.044, 3.998], [10.374, 7.432, 4.69], [3.567, 9.324, 7.284], [10.346, 6.797, 9.363], [9.926, 0.769, 10.533], [7.875, 10.43, 9.444], [0.271, 2.076, 8.551], [7.153, 9.493, 2.289], [4.301, 2.69, 0.805], [3.419, 5.143, 5.294], [5.764, 10.026, 8.357], [0.079, 7.837, 2.321], [0.178, 5.462, 0.734], [7.988, 9.001, 7.428], [7.741, 0.794, 0.931], [7.436, 4.318, 8.371], [7.153, 5.847, 3.821]], "Zn": [[1.302, 10.498, 7.57], [1.012, 5.285, 4.85], [1.744, 5.969, 2.378], [4.499, 7.123, 0.367], [2.923, 4.457, 7.635], [7.828, 4.862, 1.732], [9.036, 5.309, 5.34], [6.028, 9.357, 0.099], [3.413, 0.198, 0.69], [5.222, 4.944, 1.541], [10.083, 9.726, 5.635], [0.854, 10.442, 1.608], [2.445, 8.392, 1.959], [9.501, 10.064, 3.072], [2.336, 2.867, 4.879], [4.775, 8.907, 2.295], [5.287, 7.641, 8.466], [3.65, 0.481, 8.869], [5.439, 4.19, 4.124], [4.376, 6.516, 3.38], [2.376, 2.461, 9.743], [9.444, 2.101, 2.236], [10.022, 9.326, 9.088], [3.378, 7.036, 6.741], [2.141, 6.464, 10.021], [9.633, 5.09, 7.77], [10.257, 3.217, 4.584], [7.926, 7.876, 9.638], [5.663, 6.422, 5.753], [2.354, 2.091, 2.111], [9.173, 0.643, 7.614], [5.526, 10.504, 4.278], [8.466, 2.379, 9.516], [9.908, 7.594, 7.089], [8.8, 5.002, 10.116], [0.148, 3.02, 0.272], [6.627, 2.32, 7.541], [5.88, 1.264, 10.067], [4.664, 0.832, 6.549], [6.455, 2.732, 2.056], [8.803, 1.287, 5.106], [4.191, 4.764, 9.897], [2.443, 0.217, 5.368]]}}, "structure_relaxed_by_dft": {"cubic_cell_side_angstrom": 10.598, "positions_angstrom": {"Ni": [[7.799, 9.56, 4.599], [7.97, 3.514, 3.87], [2.536, 1.991, 7.213], [1.137, 6.106, 7.154], [6.516, 7.11, 1.699], [7.392, 6.5, 7.625], [4.595, 3.239, 6.234], [3.326, 8.792, 9.823], [2.245, 7.175, 4.276], [6.575, 3.545, 10.542], [0.732, 3.763, 2.541], [4.573, 2.784, 8.605], [3.133, 10.563, 3.042], [1.512, 8.215, 8.392], [6.406, 2.164, 5.075], [0.883, 4.517, 9.111], [7.449, 0.944, 3.228], [0.818, 8.346, 0.14], [1.442, 10.549, 9.848], [3.82, 8.793, 4.781], [5.189, 5.216, 7.692], [6.938, 4.39, 6.041], [1.522, 8.508, 6.067], [0.76, 1.162, 3.675], [5.406, 0.599, 1.856], [0.376, 1.473, 6.103], [9.156, 9.253, 0.797], [4.353, 2.025, 3.739], [3.262, 4.218, 3.003], [6.406, 5.92, 9.985], [0.727, 3.72, 6.752], [5.829, 8.76, 6.251], [8.895, 6.89, 0.962], [7.02, 0.23, 6.332], [8.858, 2.96, 6.757], [1.181, 9.322, 3.857], [2.323, 4.283, 0.687], [7.95, 7.454, 5.532], [9.756, 5.588, 3.007], [8.468, 7.706, 3.162], [6.171, 8.026, 3.961], [10.407, 7.364, 4.695], [3.577, 9.316, 7.238], [10.278, 6.769, 9.324], [9.914, 0.807, 10.54], [7.866, 10.407, 9.497], [0.275, 2.041, 8.526], [7.186, 9.447, 2.167], [4.304, 2.688, 0.768], [3.44, 5.153, 5.346], [5.798, 10.075, 8.286], [0.085, 7.798, 2.33], [0.164, 5.479, 0.745], [7.933, 8.986, 7.449], [7.709, 0.937, 0.922], [7.242, 4.24, 8.38], [7.152, 5.836, 3.816]], "Zn": [[1.288, 10.46, 7.54], [1.07, 5.219, 4.772], [1.785, 5.989, 2.335], [4.453, 7.072, 0.406], [2.877, 4.411, 7.645], [7.807, 4.822, 1.736], [9.055, 5.322, 5.331], [5.892, 9.332, 0.051], [3.393, 0.203, 0.67], [5.197, 4.92, 1.559], [10.005, 9.66, 5.627], [0.886, 10.429, 1.586], [2.445, 8.391, 1.926], [9.514, 10.07, 3.045], [2.325, 2.868, 4.893], [4.777, 8.898, 2.278], [5.322, 7.671, 8.495], [3.651, 0.475, 8.837], [5.402, 4.217, 4.147], [4.365, 6.516, 3.328], [2.372, 2.444, 9.712], [9.415, 2.132, 2.241], [9.987, 9.308, 9.034], [3.363, 7.01, 6.831], [2.133, 6.428, 9.958], [9.511, 5.033, 7.748], [10.244, 3.212, 4.57], [7.855, 7.867, 9.644], [5.624, 6.427, 5.69], [2.396, 2.104, 2.118], [9.103, 0.64, 7.583], [5.502, 10.476, 4.256], [8.502, 2.408, 9.461], [9.85, 7.555, 7.079], [8.742, 4.982, 10.068], [0.16, 3.035, 0.281], [6.642, 2.147, 7.573], [5.857, 1.271, 10.034], [4.659, 0.837, 6.477], [6.326, 2.751, 2.235], [8.831, 1.259, 5.022], [4.238, 4.734, 9.866], [2.444, 0.225, 5.342]]}}, "run_times": ["tight r²SCAN relaxation in our DFT code, 5 runs (100 atoms): 23 to 119 s each on 16 vCPUs (AMD EPYC, Intel Xeon).", "r²SCAN relaxations in our DFT code at a strain of each sign, 22 runs (100 atoms): 36 to 149 s each on 16 vCPUs (AMD EPYC, Intel Xeon)."]}